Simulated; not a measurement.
{"formula": "PtGe2", "space_group": "Pnnm", "property": "vacancy", "of": {"defect": "Ge vacancy", "charge": 0}, "method": {"name": "r²SCAN supercell, relaxed in a fixed cell", "program": "dft", "known_error": "In 25 pure metals the vacancy's energy was 0.3 eV from the measured one on average and up to 1.1 eV off; no alloy or metallic compound was checked, and of magnetic compounds only two oxides, whose O vacancies were 0.3 and 0.9 eV too high."}, "notes": ["It is in a supercell of 48 atoms that repeats every 10.3 Å.", "The values leave out spin–orbit coupling."], "caution": "Some of these results are doubtful; see the notes after them.", "structure": {"cell": {"a": 5.763, "b": 6.227, "c": 2.962}, "sites": [["Pt", "2a", 0, 0, 0], ["Ge", "4g", 0.168, 0.3732, 0]], "relaxed_in": "r²SCAN", "starting_structure": "a measured one from the Crystallography Open Database"}, "values": {"formation_energy_with_its_atom_put_in_its_element_eV": 1.65, "the_same_with_no_atom_moved_eV": 1.97, "element_as": "Ge (space group Fd-3m)", "change_of_net_moment_muB": 0.0}, "ground_state": {"method": "r²SCAN", "program": "dft", "energy_above_hull_meV_per_atom": 16, "magnetic_order": "none"}, "notes_on_the_results": {"notes": ["Relaxing moves the nearest atoms: 3 Ge by between 0.18 Å inwards and 0.38 Å outwards; 3 Pt by 0.08 Å outwards on average.", "The final run's finer k-points lowered the vacancy's energy by 0.10 eV, which is included. A learned potential (PET-OMat) gave DFT its first guess, and found no other low minimum by pushing the atoms around this vacancy. From the undistorted crystal, DFT reached the same energy.", "The crystal lies above a mixture that has elemental Ge, so Ge's chemical potential in it may be above the element's, which would raise the energy by as much.", "The remaining notes are on the crystal's structure and ground state.", "Learned potentials relaxed some other structures of this formula and put them higher, and DFT didn't calculate them, so one may still be lower."]}, "run_times": {"this_property": ["The learned potential PET-OMat, relaxations of a supercell with a vacancy (47 atoms, 1 defect position): 38 s on 16 vCPUs (AMD EPYC).", "r²SCAN relaxation in a fixed cell, 3 runs (3×3×3 k-mesh): from 57 s (48 atoms, 4 steps) to 72 s (47 atoms, 6 steps) on 16 vCPUs (AMD EPYC), summing to 3.1 min.", "r²SCAN single point, 6 runs (47 atoms): from 44 s (3×3×3 k-mesh) to 2.5 min (192 k-points) on 16 vCPUs (AMD EPYC), summing to 8.2 min.", "r²SCAN single point, 2 runs (6 atoms): 7 s (216 k-points) and 19 s (1,536 k-points) on 4 vCPUs (AMD EPYC).", "Together these used 3.2 vCPU-hours.", "Its runs, timed or not, include those on the perfect crystal, but not any shared ones behind its element's energy."]}}